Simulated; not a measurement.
{"formula": "MgNi4O8", "space_group": "R-3m", "property": "shifts of the vibrations at Γ with pressure", "method": {"name": "harmonic modes at Γ, from force constants by displacements in r²SCAN+U, in cells with 2% less and more volume, with the shape and atoms relaxed, in the same magnetic order", "program": "The DFT code, with our own scripts for the modes and their slopes", "known_error": "We haven't tested a magnet's slopes against measurement, but in 14 insulators without moments, half of 62 measured slopes, all under 10 cm⁻¹ per GPa, were met within 0.4."}, "notes": ["A Grüneisen parameter is −d ln ν/d ln V, and a slope is that times the frequency over the bulk modulus, both at zero pressure and 0 K.", "Polar modes are taken at their transverse frequencies.", "The magnetic order lowers the symmetry, and so splits some lines. Their means are given.", "In our tests, two codes' Grüneisen parameters differed by up to 0.15 for lines above 170 cm⁻¹, and mostly by up to 0.4 for those from 90 to 150, and none under 90 was compared.", "The remaining notes are on the crystal's structure and ground state.", "In our tests on oxides of divalent Mn or Ni, the gap in r²SCAN with a U was mostly too narrow, by up to 1.8 eV.", "r²SCAN+U can choose the wrong magnetic order, or give one to a crystal that really has none."], "structure": {"cell": {"a": 5.65, "c": 14.648}, "sites": [["Mg", "3a", 0, 0, 0], ["Ni", "3b", 0, 0, 0.5], ["Ni", "9d", 0.5, 0, 0.5], ["O", "6c", 0, 0, 0.2312], ["O", "18h", 0.154, 0.846, 0.098]], "relaxed_in": "r²SCAN+U (U = 2.4 eV on Ni)", "starting_structure": "a calculated one from the Materials Project"}, "values": {"highest_mode_slope_cm-1_per_GPa": 2.0, "highest_mode_gruneisen_parameter": 0.33, "least_gruneisen_parameter_of_modes_from_50_cm-1": 0.05, "modes": [{"frequency_cm-1": 182, "symmetry": "A2u", "allowed_in": "infrared", "gruneisen_parameter": 0.49, "slope_cm-1_per_GPa": 0.8, "kinetic_energy_and_motion": "Ni 93%"}, {"frequency_cm-1": 209, "symmetry": "Eu", "allowed_in": "infrared", "gruneisen_parameter": 0.48, "slope_cm-1_per_GPa": 0.9, "kinetic_energy_and_motion": "Ni 41%, Mg 40%, O 19%"}, {"frequency_cm-1": 262, "symmetry": "A1u", "allowed_in": "neither Raman nor infrared", "gruneisen_parameter": 0.05, "slope_cm-1_per_GPa": 0.1, "kinetic_energy_and_motion": "Ni 66%, O 34%"}, {"frequency_cm-1": 268, "symmetry": "Eu", "allowed_in": "infrared", "gruneisen_parameter": 1.01, "slope_cm-1_per_GPa": 2.6, "kinetic_energy_and_motion": "Ni 83%"}, {"frequency_cm-1": 313, "symmetry": "Eu", "allowed_in": "infrared", "gruneisen_parameter": 1.28, "slope_cm-1_per_GPa": 3.8, "kinetic_energy_and_motion": "Ni 41%, Mg 40%, O 19%"}, {"frequency_cm-1": 364, "symmetry": "A2u", "allowed_in": "infrared", "gruneisen_parameter": 1.45, "slope_cm-1_per_GPa": 5.0, "kinetic_energy_and_motion": "Mg 61%, Ni 26%"}, {"frequency_cm-1": 395, "symmetry": "Eu", "allowed_in": "infrared", "gruneisen_parameter": 0.33, "slope_cm-1_per_GPa": 1.2, "kinetic_energy_and_motion": "Ni 81%, O 19%"}, {"frequency_cm-1": 424, "symmetry": "Eg", "allowed_in": "Raman", "gruneisen_parameter": 2.03, "slope_cm-1_per_GPa": 8.1, "kinetic_energy_and_motion": "O 100%"}, {"frequency_cm-1": 454, "symmetry": "A1g", "allowed_in": "Raman", "gruneisen_parameter": 0.45, "slope_cm-1_per_GPa": 1.9, "kinetic_energy_and_motion": "O 100%"}, {"frequency_cm-1": 469, "symmetry": "Eg", "allowed_in": "Raman", "gruneisen_parameter": 0.47, "slope_cm-1_per_GPa": 2.1, "kinetic_energy_and_motion": "O 100%; stretches Ni–O"}, {"frequency_cm-1": 472, "symmetry": "A2u", "allowed_in": "infrared", "gruneisen_parameter": 1.21, "slope_cm-1_per_GPa": 5.4, "kinetic_energy_and_motion": "Ni 55%, Mg 28%, O 17%"}, {"frequency_cm-1": 497, "symmetry": "A2g", "allowed_in": "neither Raman nor infrared", "gruneisen_parameter": 0.52, "slope_cm-1_per_GPa": 2.4, "kinetic_energy_and_motion": "O 100%; stretches Ni–O"}, {"frequency_cm-1": 514, "symmetry": "Eg", "allowed_in": "Raman", "gruneisen_parameter": 0.37, "slope_cm-1_per_GPa": 1.8, "kinetic_energy_and_motion": "O 100%; stretches Ni–O"}, {"frequency_cm-1": 535, "symmetry": "Eu", "allowed_in": "infrared", "gruneisen_parameter": 0.53, "slope_cm-1_per_GPa": 2.7, "kinetic_energy_and_motion": "O 78%, Ni 22%; stretches Ni–O"}, {"frequency_cm-1": 549, "symmetry": "Eu", "allowed_in": "infrared", "gruneisen_parameter": 0.63, "slope_cm-1_per_GPa": 3.2, "kinetic_energy_and_motion": "O 72%, Ni 28%; stretches Ni–O"}, {"frequency_cm-1": 555, "symmetry": "A1u", "allowed_in": "neither Raman nor infrared", "gruneisen_parameter": 0.68, "slope_cm-1_per_GPa": 3.5, "kinetic_energy_and_motion": "O 66%, Ni 34%; stretches Ni–O"}, {"frequency_cm-1": 568, "symmetry": "Eu", "allowed_in": "infrared", "gruneisen_parameter": 1.52, "slope_cm-1_per_GPa": 8.1, "kinetic_energy_and_motion": "O 89%; stretches Ni–O"}, {"frequency_cm-1": 583, "symmetry": "Eg", "allowed_in": "Raman", "gruneisen_parameter": 0.44, "slope_cm-1_per_GPa": 2.4, "kinetic_energy_and_motion": "O 100%; stretches Ni–O"}, {"frequency_cm-1": 594, "symmetry": "A2u", "allowed_in": "infrared", "gruneisen_parameter": 1.05, "slope_cm-1_per_GPa": 5.9, "kinetic_energy_and_motion": "O 76%, Ni 22%; stretches Ni–O"}, {"frequency_cm-1": 595, "symmetry": "A1g", "allowed_in": "Raman", "gruneisen_parameter": 0.53, "slope_cm-1_per_GPa": 3.0, "kinetic_energy_and_motion": "O 100%"}, {"frequency_cm-1": 612, "symmetry": "A2u", "allowed_in": "infrared", "gruneisen_parameter": 0.47, "slope_cm-1_per_GPa": 2.7, "kinetic_energy_and_motion": "O 92%; stretches Ni–O"}, {"frequency_cm-1": 630, "symmetry": "A1g", "allowed_in": "Raman", "gruneisen_parameter": 0.82, "slope_cm-1_per_GPa": 4.8, "kinetic_energy_and_motion": "O 100%"}, {"frequency_cm-1": 638, "symmetry": "Eu", "allowed_in": "infrared", "gruneisen_parameter": 0.44, "slope_cm-1_per_GPa": 2.7, "kinetic_energy_and_motion": "O 64%, Ni 35%; stretches Ni–O"}, {"frequency_cm-1": 661, "symmetry": "A2u", "allowed_in": "infrared", "gruneisen_parameter": 0.33, "slope_cm-1_per_GPa": 2.0, "kinetic_energy_and_motion": "O 62%, Ni 37%; stretches Ni–O"}], "bulk_modulus_GPa": 106, "percent_change_of_axes_for_1_percent_of_volume": {"a": 0.18, "c": 0.65}}, "ground_state": {"method": "r²SCAN+U", "program": "dft", "energy_above_hull_meV_per_atom": 55, "magnetic_order": "antiferromagnetic"}, "notes_on_the_results": {"notes": ["A separate calculation of its harmonic spectrum, by frozen waves, found no imaginary mode at its own wavevectors."]}, "run_times": {"this_property": ["r²SCAN+U relaxation in a fixed cell, 7 runs (26 atoms, 150 k-points, spin-polarised): from 34 s (2 steps) to 65 s (4 steps) on 16 vCPUs, summing to 6.0 min.", "r²SCAN+U finite-difference Γ-point phonons with their ground state, 3 runs (26 atoms, 150 k-points, spin-polarised): 30 to 36 min each on 16 vCPUs (AMD EPYC), summing to 97 min.", "Together these used 27 vCPU-hours."]}}